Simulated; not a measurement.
{"formula": "PbPdH2F8", "space_group": "C2/m", "property": "orbital make-up of the electronic states", "method": {"name": "r²SCAN+rVV10, with Löwdin's projections of the states", "program": "our DFT code", "known_error": "In our tests on 61 crystals, our DFT code and VASP agreed within 0.05 eV on a centre and 1 point on a share nine times in ten, but another choice of orbitals often changes a share by 10 to 60% of itself, and typically moves a centre by 0.1 eV, or by 0.3 for an early metal's d and 0.7 for a metal's p."}, "notes": ["Our DFT code projects the states on free atoms' orbitals, made orthogonal by Löwdin's method, and our own script averages over energy, so counts and shares are approximate.", "A shell's centre is the mean energy of the middle 80% of its filled states, over all its element's atoms, and its marks are the means around their 10% and 90% points. Its count includes its share of the bonds, so a formally empty shell has one too.", "What a shell has below the lowest energy that is counted, as in the 2s bands of N, O and F, is left out, so its count can be short.", "Energies are from the valence-band top, and states are counted down to −12 eV, or −17 for Pb 6s. A shell may have gaps between its marks, so its centre is a mean and needn't be a level. Weight in a distant band can pull a mark far out, and the centre too.", "The shares of the highest filled and the lowest empty state are means over any states that are degenerate with them. Those within 0.3 eV can differ, since a flatter band nearby can outweigh that state.", "The rest of the states lies in shells that aren't named, such as most elements' outer s, or in no orbital, as between the atoms. Most metals' empty p shells aren't projected on, so their neighbours' counts and shares take in part of that weight.", "These states are calculated without spin–orbit coupling, which would split Pb 6p.", "The remaining notes are on the crystal's structure and ground state.", "In our tests on compounds of Rh, Ir, Pd, Pt or Au with oxygen or a halogen, the gap in r²SCAN+rVV10 was typically 30 to 50% narrower than HSE06's, which may itself be too wide."], "structure": {"cell": {"a": 8.293, "b": 5.266, "c": 7.036, "beta": 102.32}, "sites": [["Pb", "2a", 0, 0, 0], ["Pd", "2c", 0, 0, 0.5], ["H", "4i", 0.2884, 0, 0.7669], ["F", "4i", 0.2359, 0, 0.5647], ["F", "4i", 0.3104, 0, 0.9129], ["F", "8j", -0.0089, 0.2447, 0.2967]], "relaxed_in": "r²SCAN+rVV10", "starting_structure": "a calculated one from the Alexandria database"}, "values": {"filled_shells": {"Pb 6s": {"electrons_per_atom": 1.9, "centre_eV": -5.14, "lower_mark_eV": -7.2, "upper_mark_eV": -0.9}, "Pb 6p": {"electrons_per_atom": 0.6, "centre_eV": -3.82, "lower_mark_eV": -5.9, "upper_mark_eV": -1.6}, "Pd 4d": {"electrons_per_atom": 7.6, "centre_eV": -3.69, "lower_mark_eV": -6.2, "upper_mark_eV": -0.5}, "H 1s": {"electrons_per_atom": 0.3, "centre_eV": -7.04, "lower_mark_eV": -7.4, "upper_mark_eV": -5.3}, "F 2p": {"electrons_per_atom": 5.5, "centre_eV": -3.29, "lower_mark_eV": -6.2, "upper_mark_eV": -1.5}}, "shares_within_0.3_eV_of_the_valence_band_top_percent": {"F 2p": 57, "Pd 4d": 30, "Pb 6s": 11, "the rest": 2}, "shares_within_0.3_eV_of_the_conduction_band_bottom_percent": {"Pd 4d": 50, "F 2p": 42, "Pb 6p": 3, "the rest": 5}, "shares_of_the_highest_filled_state_percent": {"F 2p": 58, "Pd 4d": 29, "Pb 6s": 11, "the rest": 2}, "shares_of_the_lowest_empty_state_percent": {"Pd 4d": 49, "F 2p": 37, "Pb 6p": 6, "the rest": 7}}, "ground_state": {"method": "r²SCAN+rVV10", "program": "our DFT code", "energy_above_hull_meV_per_atom": 76, "magnetic_order": "none"}, "run_times": {"this_property": ["Our DFT code, r²SCAN+rVV10 single point with density of states (12 atoms, 144 k-points, 1,352-point k-mesh for the density of states): 11 s on 16 vCPUs (AMD EPYC)."]}}